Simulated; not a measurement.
{"formula": "Ba3CaSn2O6", "space_group": "P-3m1", "property": "lattice thermal conductivity", "of": {"temperature_K": 300}, "method": {"name": "harmonic phonons by finite displacements in r²SCAN", "program": "Our DFT code for the forces and phonopy 4.13 for the interpolation, with our own scripts for the force constants and sums", "known_error": "In our tests of r²SCAN, 11 of 136 crystals with a measured structure had an imaginary mode, and in 7 crystals whose lowest mode was at 20i to 73i cm⁻¹, VASP's lay within 9 cm⁻¹ of it."}, "notes": ["The values leave out spin–orbit coupling.", "The remaining notes are on the crystal's structure and ground state.", "The gap in r²SCAN is typically 20 to 30% too narrow, by our tests."], "caution": "Some of these results are doubtful; see the notes after them.", "values": {"conductivity_W_per_m_K": null}, "structure": {"cell": {"a": 6.116, "c": 7.067}, "sites": [["Ba", "1a", 0, 0, 0], ["Ba", "2d", "1/3", "2/3", 0.3766], ["Ca", "1b", 0, 0, 0.5], ["Sn", "2d", "1/3", "2/3", 0.8531], ["O", "6i", 0.1731, 0.8269, 0.6963]], "relaxed_in": "r²SCAN", "starting_structure": "a calculated one from the Alexandria database"}, "ground_state": {"method": "r²SCAN", "program": "our DFT code", "energy_above_hull_meV_per_atom": 0, "magnetic_order": "none"}, "notes_on_the_results": {"notes": ["No conductivity was calculated, since the Boltzmann equation needs every phonon to be real.", "There are imaginary modes at 3 of the 4 wavevectors that were calculated. The lowest calculated mode is 105i cm⁻¹ at A. It has 100% of its kinetic energy on O, and moves the atoms mostly perpendicular to c. O moves furthest. So the crystal would distort at 0 K, unless zero-point motion prevents it. Heat can make such a structure stable, which harmonic phonons can't show."]}, "run_times": {"this_property": ["Our DFT code, r²SCAN single point (12 atoms, 144 k-points): 14 s on 4 vCPUs (AMD EPYC).", "Our DFT code, r²SCAN single point, 41 runs: from 9 s (12 atoms, 144 k-points) to 25 s (24 atoms, 72 k-points) on 16 vCPUs (AMD EPYC), summing to 12 min.", "Our DFT code, r²SCAN DFPT permittivity and Born charges with their ground state (12 atoms, 100 k-points, further k-points of its own for the field's response): 14 s on 16 vCPUs (AMD EPYC).", "phonopy, phonon spectrum and thermal properties from given force constants (12 atoms): 3 s on 4 vCPUs (AMD EPYC).", "phonopy, phonon density of states from given force constants (12 atoms): 3 s on 4 vCPUs (AMD EPYC).", "Together these used 3.4 vCPU-hours."]}}